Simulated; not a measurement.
{"formula": "Li2ZnSnTe4", "space_group": "Pc", "property": "relaxed structure and formation energy", "method": {"name": "r²SCAN+rVV10", "program": "dft"}, "notes": ["A learned potential took the relaxation's first steps, and DFT finished it. No distortion of lower symmetry was looked for, except any that an order of spins or orbitals brings, so the crystal may be unstable against one.", "The values with spin–orbit coupling rest on a further run, with no atom moved. All the others leave it out.", "The hull is built from a list of measured and predicted phases of these elements, in the same method. Most of those were relaxed by a learned potential and then loosely by DFT, which in a few left the potential's cell as it was.", "A label such as Li1 counts that element's sites, in the structure's order.", "The formation energy is relative to bcc Li, hcp Zn, grey Sn and trigonal Te.", "Our list of phases has no other structure of this formula, so none was compared.", "The gap in r²SCAN+rVV10 is typically 20 to 30% too narrow, by our tests.", "With spin–orbit coupling a gap in r²SCAN+rVV10 is usually too narrow, so it needn't be nearer the real one than the gap without."], "structure": {"cell": {"a": 7.272, "b": 7.598, "c": 11.565, "beta": 129.02}, "sites": [["Li", "2a", 0, 0.1571, 0], ["Li", "2a", 0.2607, 0.3354, 0.757], ["Zn", "2a", 0.7549, 0.3245, 0.2504], ["Sn", "2a", 0.5069, 0.1722, 0.503], ["Te", "2a", 0.1174, 0.3293, 0.2491], ["Te", "2a", 0.3871, 0.1707, 0.0086], ["Te", "2a", 0.6344, 0.3471, 0.7535], ["Te", "2a", 0.8837, 0.1847, 0.4992]], "relaxed_in": "r²SCAN+rVV10", "before_relaxation": {"source": "a guess, made by putting other elements into another crystal's structure, and relaxing or resizing it with learned potentials", "space_group": "Pc", "cell": {"a": 7.299, "b": 7.642, "c": 11.631, "beta": 128.85}, "sites": [["Li", "2a", 0, 0.1578, 0], ["Li", "2a", 0.2599, 0.3367, 0.7585], ["Zn", "2a", 0.7559, 0.3223, 0.2523], ["Sn", "2a", 0.5066, 0.1746, 0.5053], ["Te", "2a", 0.1175, 0.328, 0.2508], ["Te", "2a", 0.3904, 0.1692, 0.0115], ["Te", "2a", 0.6345, 0.3505, 0.7547], ["Te", "2a", 0.8832, 0.1843, 0.5006]]}}, "values": {"formation_energy_eV_per_atom": -0.642, "energy_above_hull_meV_per_atom": 6, "cohesive_energy_eV_per_atom": 2.94, "band_gap_eV": 1.34, "gap_is_direct": false, "least_direct_gap_eV": 1.53, "density_g_per_cm3": 4.74, "volume_Å3_per_atom": 31.03, "magnetic_order": "none", "formation_energy_with_spin_orbit_eV_per_atom": -0.637, "band_gap_with_spin_orbit_eV": 1.11, "least_direct_gap_with_spin_orbit_eV": 1.33, "dimensions_of_bonding": 3, "is_polar": true, "nearest_neighbours_Å": {"Zn–Te": 2.63, "Li–Te": 2.72, "Sn–Te": 2.76}, "neighbours": {"Li1 and Li2": "4 Te at 2.72 to 2.78 Å [LiTe₄ tetrahedron, angles 105 to 114°]", "Zn": "4 Te (2 at 2.63 and 2 at 2.65 Å) [ZnTe₄ tetrahedron, angles 105 to 114°]", "Sn": "4 Te (3 at 2.76 and 1 at 2.77 Å) [SnTe₄ tetrahedron]", "Te1, Te2, Te3 and Te4": "1 Zn at 2.63 to 2.65 Å, 2 Li at 2.72 to 2.78 Å and 1 Sn at 2.76 to 2.77 Å"}, "lowest_mixture_of_other_formulas": [{"formula": "Li2Te", "space_group": "Fm-3m", "share_of_atoms": 0.375, "formation_energy_eV_per_atom": -1.178, "structure_is_from": "the Materials Project"}, {"formula": "Sn3Te4", "space_group": "R-3m", "share_of_atoms": 0.292, "formation_energy_eV_per_atom": -0.252, "structure_is_from": "Alexandria"}, {"formula": "ZnTe", "space_group": "F-43m", "share_of_atoms": 0.25, "formation_energy_eV_per_atom": -0.534, "structure_is_from": "the Materials Project"}, {"formula": "Te", "share_of_atoms": 0.083}], "energy_above_that_mixture_meV_per_atom": 6}, "notes_on_the_results": {"notes": ["Through its 4 Te, each Li shares corners with 4 Li (Li–Te–Li 107 to 110°), 4 Zn and 4 Sn. Through its 4 Te, Zn shares corners with 8 Li and 4 Sn. Through its 4 Te, Sn shares corners with 8 Li and 4 Zn.", "The relaxed crystal is itself among the listed phases, one built by analogy with a form of Li₂ZnSnSe₄.", "No moments survive from a start with parallel spins.", "The band gap is indirect, from Γ to a point near k = (0.36, 0, −0.37). The least direct gap lies at a point near k = (0.3, 0, −0.3). Here k is in the reciprocal axes of the conventional cell."], "on_the_method": {"known_error": "On compounds with a large volume per atom in our tests, it missed measured formation enthalpies by 0.06 eV per atom and volumes by 1.7% on average. Its competing phases and elements may have used any of our builds. Put on one zero, their energies agreed within 0.13 meV per atom in nine of ten, but about one magnetic run in fifty ended in another state."}}, "run_times": {"relaxation_and_ground_state": ["The learned potential PET-MAD, first guess at the structure, which DFT may not use (16 atoms): 13 s on 4 vCPUs (AMD EPYC).", "r²SCAN+rVV10 single point, 2 runs (16 atoms): 21 s (80 k-points) and 23 s (24 k-points, spin-polarised) on 16 vCPUs (Intel Xeon).", "r²SCAN+rVV10 single point (16 atoms, 12 k-points): 9 s on 4 vCPUs (AMD EPYC).", "r²SCAN+rVV10 relaxation (16 atoms, 24 k-points, 6 steps): 19 s on 16 vCPUs (AMD EPYC).", "r²SCAN+rVV10 single point with band energies, 3 runs (16 atoms, 24 k-points): from 14 s (bands at 10 k-points) to 21 s (bands at 44 k-points) on 16 vCPUs, summing to 54 s.", "r²SCAN+rVV10+SOC single point with band energies, 2 runs (16 atoms, 12 k-points): 16 s (with a search for the band edges over many further k-points) and 36 s (bands at 15 k-points) on 16 vCPUs.", "Together these used 47 vCPU-minutes."]}}